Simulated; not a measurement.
{"formula": "Ge4Se3S", "space_group": "P-1", "property": "a dopant's or impurity's charge states, levels and formation energy", "of": {"defect": "Mn on Ge's site", "site": ["Ge", "2i", 0.2418, 0.616, 0.6208]}, "series": ["Guests on Ge's site in Ge4Se3S (P-1)", "Mn on Ge's site in different crystals"], "results": {"r²SCAN+rVV10": {"method": {"name": "r²SCAN+rVV10 supercell at one k-point, searched from several starting structures in PBEsol, corrected for its size, and set against HSE06's band edges, with the energies of the states that are stable or nearly so from a larger supercell of 144 atoms at four k-points", "program": "VASP 6.6.1 for the supercells and the alignment of the band edges, and our DFT code for the host's permittivities, gap in HSE06 and competing phases, with our own scripts for the search, the relaxations and the size correction", "known_error": "As it's run here, against 45 measured levels of 3d metals on a site (19 in Si or Ge), this method was 0.21 eV off on average, or 17% of the gap (101% at worst), and mostly too high, where guessing mid-gap is 24% off. Any that it didn't find in the gap (8) count as at its edge. That missed our pass mark, since it often mistook the change from one guest to another. As it's run here, 30 levels of 3d metals were 0.19 eV from measured ones on average, or 22% of their mean depth, and mostly too high. Any that it didn't find in the gap (1) count as at its edge. The tests of the method as it's run here weren't blind: the calculation, and our rules for which values count, were refined after results on those cases had been seen, though nothing was fitted to them. With earlier builds and no larger supercell, a blind test passed our mark on 28 levels of Ti to Cu, nearly all in tetrahedral semiconductors, whose depths were 0.18 eV from measured ones on average (21% of the mean depth), though both in gaps of over 3.5 eV were 0.8 eV too high. Formation energies were checked only for 8 interstitial 3d metals in Si, and were 0.43 eV (16%) from measured ones on average, and mostly too low.", "formation_energies": "They are VASP's, all shifted by under 0.01 eV, which is our DFT code's difference from it on single points at a charge of 0, each with its own elements. That is because VASP's PAW files here are lighter."}, "values": {"host_band_gap_in_HSE06_eV": 1.46, "stable_charges": [0], "further_charges_may_be_stable": true, "transition_levels": [], "formation_energy_with_fermi_level_at_valence_band_top_eV": {"+1": 0.98, "0": 0.88, "-1": 2.4}, "formation_energy_with_fermi_level_in_mid_gap_eV": 0.88, "growth_for_these_energies": {"favours_the_defect": "most", "chemical_potentials_from_elements_at_0_K_eV": {"Mn": -1.8, "Ge": 0.0}, "in_equilibrium_with": ["the phases into which the crystal would decompose, in its place", "elemental Ge", "solid GeS₂ from the Materials Project", "solid Mn₂GeS₄"]}, "unpaired_electrons": {"0": 5}}, "bader_charges": {"method": "Bader's partition of r²SCAN+rVV10's density in our DFT code, on VASP's structures and spins, in units of e. They are usually much smaller than formal charges.", "by_the_cell's_charge": {"0": {"guest": 1.15, "atom_that_it_replaces": 0.74, "nearest_neighbours": [{"element": "Se", "count": 3, "mean_charge": -0.77, "in_the_perfect_crystal": -0.68}, {"element": "S", "count": 1, "mean_charge": -0.95, "in_the_perfect_crystal": -0.86}]}}}, "second_code": {"method": "Our DFT code repeated the stable states in r²SCAN+rVV10 as single points on VASP's structures and spins, with its own PAW files and its own energies of the elements. It then searched each for a lower electronic state, with the spin free and the atoms held. The structures, the band edges, any change in a larger supercell and any hydrogen-like estimate are taken from the first calculation, so those aren't checked.", "formation_energy_from_the_elements_in_mid_gap": {"VASP_eV": -0.92, "dft_eV": -0.92, "difference_as_percent": -0.4}, "search_by_charge": {"0": "It found no state more than 0.05 eV lower."}}}, "HSE06": {"method": {"name": "HSE06 supercell at one k-point, with the atoms relaxed from where r²SCAN+rVV10 left them after a search in PBEsol, and corrected for its size, with r²SCAN+rVV10's changes of energy in a larger supercell of 144 atoms at four k-points", "program": "Our DFT code, after the semilocal runs in VASP 6.6.1, with our own scripts for the search, the relaxations and the size correction", "known_error": "As it's run here, against 45 measured levels of 3d metals on a site (19 in Si or Ge), this method was 0.18 eV off on average, or 16% of the gap (101% at worst), where guessing mid-gap is 24% off. Any that it didn't find in the gap (7) count as at its edge. That missed our pass mark, since it often mistook the change from one guest to another. As it's run here, 30 levels of 3d metals were 0.18 eV from measured ones on average, or 21% of their mean depth. Any that it didn't find in the gap (5) count as at its edge. The tests of the method as it's run here weren't blind: the calculation, and our rules for which values count, were refined after results on those cases had been seen, though nothing was fitted to them."}, "values": {"host_band_gap_eV": 1.46, "stable_charges": null, "transition_levels": [{"charges": "0/-1", "above_valence_band_eV": null, "below_conduction_band_eV": null}]}}, "DD-RSH-CAM": {"method": {"name": "DD-RSH-CAM supercell at one k-point, with the atoms relaxed from where r²SCAN+rVV10 left them after a search in PBEsol, and corrected for its size, with r²SCAN+rVV10's changes of energy in a larger supercell of 144 atoms at four k-points", "program": "Our DFT code, after the semilocal runs in VASP 6.6.1, with our own scripts for the search, the relaxations and the size correction", "known_error": "As it's run here, against 42 measured levels of 3d metals on a site (19 in Si or Ge), this method was 0.23 eV off on average, or 19% of the gap (89% at worst), where guessing mid-gap is 24% off. Any that it didn't find in the gap (7) count as at its edge. That missed our pass mark, since it often mistook the change from one guest to another. It gave no value for 3 more. As it's run here, 27 levels of 3d metals were 0.44 eV from measured ones on average, or 51% of their mean depth. We count that as a miss. Any that it didn't find in the gap (7) count as at its edge. It gave no value for 3 more, which may be the harder ones. The tests of the method as it's run here weren't blind: the calculation, and our rules for which values count, were refined after results on those cases had been seen, though nothing was fitted to them."}, "values": {"host_band_gap_eV": 1.41, "stable_charges": null, "transition_levels": [{"charges": "0/-1", "above_valence_band_eV": null, "below_conduction_band_eV": null}]}}}, "agreement": "This defect has settled charges or levels only in r²SCAN+rVV10, so no other functional confirms them. At a charge of −1 their spins differ, with a net moment of 4 μB in r²SCAN+rVV10, 6 μB in HSE06 and 6 μB in DD-RSH-CAM.", "formation_energy_from_the_elements_in_mid_gap": {"about": "The guest comes from its element at 0 K, and any atom that it replaces returns to its own, so no compound limits their chemical potentials. The Fermi level is in the middle of HSE06's gap, and each method has its own lowest charge there. The elements have r²SCAN's structures and magnetic orders in each method, but for weak moments and moves worth under 0.05 eV, and any change that r²SCAN found in a larger supercell is added in each. Unless it's noted otherwise, the r²SCAN and rev-vdW-DF2 values are VASP's, shifted by our DFT code's difference from it on single points in r²SCAN. The HSE06 value comes from the same code and supercells as its levels, with no dispersion forces. The rev-vdW-DF2 value comes from single points in VASP on r²SCAN's structures and spins, at each charge within 0.5 eV of the lowest in r²SCAN. HSE06's and rev-vdW-DF2's formation energies haven't been checked against measurements.", "r²SCAN+rVV10": {"program": "VASP, shifted towards our DFT code", "charge": 0, "energy_eV": -0.92}, "HSE06": {"no_value": "It isn't settled in this method."}, "rev-vdW-DF2": {"program": "VASP, shifted towards our DFT code", "charge": 0, "energy_eV": 0.22}, "agreement": {"on_the_sign": "they disagree", "spread_eV": 1.14, "spread_as_percent_of_the_mean_size": 200}}, "explaining_quantities": {"about": "These are for the first supercell, and the charges that came out stable, except those whose energy is only an estimate. Each functional relaxes from the last one's structure, and stops once it's predicted to gain under 8 meV more (16 in r²SCAN, after its first step), so distances may be a few hundredths of an Å off its own minimum, or still the last one's. One k-point can split bonds that should be equal, by as much as 6% for a soft centre in a narrow gap, and so a splitting of that size doesn't show a real distortion. A guest's move off its site may be false too. Orbitals are Kohn–Sham ones at the supercell's one k-point, which misses the band edges, and count from that functional's own valence-band top with no correction for the cell's charge, so they aren't transition levels. The nearest atoms needn't all be bonded.", "host_band_edges_on_r²SCAN+rVV10's_structure_with_the_mean_potentials_aligned": {"r²SCAN+rVV10": {"valence_band_top_eV": 0.0, "conduction_band_bottom_eV": 1.1}, "HSE06": {"valence_band_top_eV": -0.16, "conduction_band_bottom_eV": 1.3}}, "host_static_permittivity_in_r²SCAN_principal_values": [17.0, 17.6, 21.9], "r²SCAN+rVV10": {"moments_and_shares": "within VASP's atomic spheres", "nearest_atoms_of_the_replaced_atom_Å": {"S": [2.44], "Se": [2.57, 2.59]}, "by_charge": {"0": {"nearest_atoms_Å": {"S": [2.43], "Se": [2.58, 2.68, 2.84]}, "guest_off_its_site_Å": 0.51, "largest_move_of_a_host_atom_Å": 0.35, "the_cell's_moment_μB": 5, "moment_on_the_guest_μB": 4.38, "highest_filled_orbital": {"eV": -0.06, "percent_on_the_guest": 6}, "lowest_empty_orbital": {"eV": 1.19, "percent_on_the_guest": 7}}}}, "HSE06": {"moments_and_shares": "Hirshfeld's and Voronoi's, in our DFT code", "nearest_atoms_of_the_replaced_atom_Å": {"S": [2.43], "Se": [2.57, 2.57]}, "by_charge": {"0": {"is_settled": false, "nearest_atoms_Å": {"S": [2.44], "Se": [2.58, 2.68, 2.86]}, "guest_off_its_site_Å": 0.49, "largest_move_of_a_host_atom_Å": 0.33, "the_cell's_moment_μB": 5, "moment_on_the_guest_μB": 4.59, "highest_filled_orbital": {"eV": -0.09, "percent_on_the_guest": 2}, "lowest_empty_orbital": {"eV": 1.57, "percent_on_the_guest": 8}}, "-1": {"is_settled": false, "nearest_atoms_Å": {"S": [2.5], "Se": [2.63, 2.76, 3.0], "Ge": [3.01, 3.1]}, "guest_off_its_site_Å": 0.41, "largest_move_of_a_host_atom_Å": 0.21, "the_cell's_moment_μB": 6, "moment_on_the_guest_μB": 4.79, "highest_filled_orbital": {"eV": 0.98, "percent_on_the_guest": 15}, "lowest_empty_orbital": {"eV": 1.6, "percent_on_the_guest": 4}}}}, "DD-RSH-CAM": {"moments_and_shares": "Hirshfeld's and Voronoi's, in our DFT code", "nearest_atoms_of_the_replaced_atom_Å": {"S": [2.43], "Se": [2.58, 2.58]}, "by_charge": {"0": {"is_settled": false, "nearest_atoms_Å": {"S": [2.48], "Se": [2.62, 2.73, 2.89]}, "guest_off_its_site_Å": 0.47, "largest_move_of_a_host_atom_Å": 0.28, "the_cell's_moment_μB": 5, "moment_on_the_guest_μB": 4.73, "highest_filled_orbital": {"eV": -0.1, "percent_on_the_guest": 1}, "lowest_empty_orbital": {"eV": 1.51, "percent_on_the_guest": 9}}, "-1": {"is_settled": false, "nearest_atoms_Å": {"S": [2.54], "Se": [2.67, 2.78, 3.05], "Ge": [3.04, 3.12]}, "guest_off_its_site_Å": 0.34, "largest_move_of_a_host_atom_Å": 0.17, "the_cell's_moment_μB": 6, "moment_on_the_guest_μB": 4.91, "highest_filled_orbital": {"eV": 0.95, "percent_on_the_guest": 15}, "lowest_empty_orbital": {"eV": 1.56, "percent_on_the_guest": 3}}}}}, "structure": {"host": {"relaxed_in": "r²SCAN+rVV10", "relaxed_by": "our DFT code", "cell": {"a": 5.879, "b": 5.879, "c": 11.485, "alpha": 101.76, "beta": 102.22, "gamma": 100.71}, "sites": [["Ge", "2i", 0.1277, 0.246, 0.1248], ["Ge", "2i", 0.2418, 0.616, 0.6208], ["Ge", "2i", 0.2437, 0.8702, 0.3798], ["Ge", "2i", 0.3627, 0.2547, 0.8678], ["Se", "2i", 0.2075, 0.697, 0.1512], ["Se", "2i", 0.2975, 0.8064, 0.8498], ["Se", "2i", 0.3033, 0.2989, 0.3545], ["S", "2i", 0.1889, 0.2112, 0.6502]], "starting_structure": "an ordered model of a disordered alloy, made by putting other elements into a structure from the Materials Project or the Crystallography Open Database and relaxing it with the learned potential PET-OMat"}, "defect_in_r²SCAN+rVV10": {"supercell_vectors_Å": [[-11.759, 0.017, -0.021], [3.539, -2.952, -10.849], [-3.71, -11.548, 0.007]], "the_16_nearest_atoms_from_the_guest_by_charge_Å": {"0": [["S", -0.2, -2.35, 0.6], ["Se", 2.41, 0.71, 0.57], ["Se", -0.65, 0.71, 2.5], ["Se", 1.15, -0.83, -2.46], ["Ge", -2.24, -0.29, -2.24], ["Ge", 0.02, 2.44, -2.21], ["Ge", -2.57, -2.61, 0.32], ["Se", -3.6, 0.72, 0.63], ["Ge", 0.22, -2.52, 2.98], ["S", -1.31, 3.65, 0.67], ["Ge", 2.28, 3.22, 0.33], ["S", -2.35, 2.1, -2.63], ["Ge", 2.7, 0.38, 3.09], ["Ge", 3.31, -2.53, 0.37], ["Ge", 1.2, -3.4, -2.22], ["Ge", 3.68, -0.33, -2.18]]}}}, "notes": {"on all the methods": ["Charges from +3 to −1 were calculated, in a supercell of 64 atoms whose images lie 11.8 Å apart. There, at one mean-value k-point, away from Γ, VASP relaxed 158 defect structures with PBEsol, and then, with r²SCAN+rVV10, the best at each charge that the defect held. A relaxation stops, often at its first step in the second functional, once it is predicted to gain under 4 meV more in the first or 8 meV in the second (16 after its first step), and that gain is counted. One that runs out of steps may have up to 50 meV left. The size correction (after Kumagai and Oba) uses a static permittivity of 17 to 22 by axis. Of the structures in PBEsol, 28 began from random distortions on the reported site, at charges of +1, 0 and −1, and nine of these came to no usable end. Where PBEsol left other forms near the best there, the lowest few were relaxed in r²SCAN+rVV10 too. Last, five in PBEsol began from the best structure of a nearby charge. That stage found no clearly lower state that is counted. Each of three sites of Ge had its own search through the charges. The numbers here are for the site Ge2, on which the defect costs least in r²SCAN+rVV10, to within 0.05 eV, at a charge of 0. Of the four sites that Ge has, only three were calculated.", "The levels on the other sites are only for information, and are from r²SCAN+rVV10's energies in the first supercell, counted from HSE06's valence-band top. On Ge3 it costs 0.10 eV more in mid-gap, and has no level in the gap. On Ge1 it costs 0.09 eV more in mid-gap, and has no level in the gap.", "Only the nearest neighbours are listed, so longer bonds may be left out.", "An element's sites are numbered in the order in which the structure lists them.", "Every value leaves out spin–orbit coupling, which in r²SCAN+rVV10 hardly changes the host's gap.", "The host was relaxed with its symmetry kept. On a coarser k-mesh that both codes took, VASP's gap with the supercell's PAW files differs from our DFT code's in HSE06 by −0.006 eV (−0.4%), and in DD-RSH-CAM by +0.026 eV (+1.8%).", "DD-RSH-CAM's share of exact exchange comes from the electronic permittivity in r²SCAN, and wasn't made self-consistent. Fitted to the screening in the random-phase approximation on r²SCAN's bands, its inverse range is 1.24 Å⁻¹.", "The search can still miss a lower structure. In 91 settled defects of a random sample, twelve further random starting structures at each charge that they held lowered the least energy at some Fermi level by over 0.1 eV in 11, in r²SCAN's first supercell. The median of those falls was 0.4 eV (17% of the gap), and the largest 1.9 eV. Counting unstable charges too, 27 of 424 states fell by over 0.1 eV. This record's values include no such further random structures.", "To scale any error here, 0.1 eV is 6.9% of this crystal's gap in HSE06. The tests and other runs of ours that the methods' notes cite mostly used earlier builds of the programs."], "on r²SCAN+rVV10": ["Aligned by the mean electrostatic potential, HSE06's valence-band top lies 0.16 eV below r²SCAN+rVV10's, and its conduction-band bottom 0.19 eV above r²SCAN+rVV10's, whose gap is 1.10 eV with the supercell's settings. Unless it is said below, a deep level stays put while those edges move, so its depth changes by that edge's shift.", "With r²SCAN+rVV10, VASP also relaxed the states that are stable or nearly so in a larger supercell, of 144 atoms whose images lie 15.6 Å apart, and corrected them likewise. That changed their energies by −0.09 eV at +1, −0.09 eV at 0 and −0.08 eV at −1. In that cell they and the perfect crystal were last relaxed with four k-points in place of one, which by itself changed their energies by up to 0.03 eV, except that a state with a trapped or a widely spread carrier kept one, and takes that change from a state without it. The results include those changes, while the structures are the first cell's. Any other charge takes the change of the nearest one that was repeated. Counting from the valence-band top, the first cell alone gave no level in the gap.", "The defect is neutral at every Fermi level, with no level in the gap. No positive state was found to be stable in the gap (though the crossing (+1/0) lies only 0.09 eV inside the valence band). No negative state was found to be stable in the gap (though the crossing (0/−1) lies only 0.06 eV inside the conduction band).", "At a charge of 0, with five unpaired electrons and 96% of the atoms' spin on one Mn, it has 1 S at 2.43 Å and 3 Se at 2.58 to 2.84 Å, where Ge had 1 S at 2.44 Å and 2 Se at 2.57 Å, and lies 0.5 Å off the site.", "These energies put the crystal 31 meV per atom above its competing phases of other formulas, so it is taken as level with them, which narrows the chemical potentials' range or fixes them.", "Where Mn has a partly filled d or f shell, its levels are less sure, since r²SCAN misplaces such a shell. At a charge of +1 the defect misses being stable only because an empty level with a wide orbital is taken to move with the valence-band top. If that level is really the defect's own, the defect may turn positive in the gap after all.", "No formation energy is given at a charge of +3, where the spin that lay lowest in PBEsol had some of its charge in a band, so that the one that was kept may be an excited state.", "At a charge of +1 and −1, where it isn't stable, the last carriers may be the band's own, which only so small a cell holds near the defect.", "The chemical potentials rest on energies at 0 K in r²SCAN+rVV10, by our DFT code, of the elements, the host and any competing phases, each relaxed within its symmetry and searched for lower magnetic states in small cells. Those phases were picked from lists of known and predicted crystals by earlier calculations and learned potentials' estimates, so one may have been missed. Unmeasured cells that seem to be only the host with a little of the guest weren't counted."], "on HSE06": ["Our DFT code then relaxed the perfect cell and five of the defect's structures in HSE06, on the same lattice but without dispersion forces. The perfect cell's atoms moved by up to 0.02 Å, which gained 0.02 eV, and the defect's structures were given the same moves beforehand. The valence-band top and the gap of 1.47 eV are HSE06's by our DFT code for the crystal's own cell, whose atoms were relaxed likewise, but on a k-mesh and with its symmetry kept. That widened the gap by 0.01 eV.", "A carrier is widely spread in the hybrid. Such an electron's level is less sure, and for interstitial 3d metals in Si has come out too shallow. The levels beside a charge of −1 aren't settled.", "At each structure's end our DFT code searched for a lower electronic state, with the net spin free. The atoms were held in that search, so it can miss a state that is lower only once they have moved. At a charge of −1 the state that counts is that search's, with six unpaired electrons, and lies 0.09 eV below the state with four unpaired electrons from which the search began, which is part of its gain on relaxing.", "With r²SCAN+rVV10, VASP also relaxed the states that are stable or nearly so in a larger supercell, of 144 atoms whose images lie 15.6 Å apart, and corrected them likewise. That changed their energies by −0.09 eV at +1, −0.09 eV at 0 and −0.08 eV at −1. In that cell they and the perfect crystal were last relaxed with four k-points in place of one, which by itself changed their energies by up to 0.03 eV, except that a state with a trapped or a widely spread carrier kept one, and takes that change from a state without it. HSE06 wasn't run in that cell, and its energies at those charges are given the same changes. Any other charge takes the change of the nearest one that was repeated.", "As the Fermi level rises through the gap, the defect's charge seems to go from 0 to −1. (0/−1) isn't settled, and came out 1.40 eV above the valence-band top and 0.06 eV below the conduction-band bottom. No positive state was found to be stable in the gap (though the crossing (+1/0) lies only 0.04 eV inside the valence band).", "Counting from the valence-band top, the study from r²SCAN+rVV10's energies, in HSE06's gap of 1.46 eV on r²SCAN's structure, has no level in the gap.", "At a charge of 0, with five unpaired electrons and 92% of the atoms' spin on one Mn, it has 1 S at 2.44 Å and 3 Se at 2.58 to 2.86 Å, where Ge had 1 S at 2.44 Å and 2 Se at 2.56 Å, and lies 0.5 Å off the site. At a charge of −1, with six unpaired electrons and 80% of the atoms' spin on one Mn, it has 1 S at 2.50 Å, 3 Se at 2.63 to 3.00 Å and 1 Ge at 3.01 Å, where Ge had 1 S at 2.44 Å and 2 Se at 2.56 Å, and lies 0.4 Å off the site.", "In HSE06 some of the charge is in a band at a charge of +3, so that state is left out.", "The defect's own relaxation in HSE06 gained 0.03 eV at +1, 0.01 eV at 0 and 0.12 eV at −1. At a charge of −1 a carrier has a wide orbital, which in so small a cell gains up to 0.09 eV too much by exchange with itself, so it may be bound that much less.", "Where Mn has a partly filled d or f shell, its levels are less sure, since its starting structures and spins come from semilocal functionals, and a hybrid too can misplace such a shell."], "on DD-RSH-CAM": ["Our DFT code then relaxed the perfect cell and five of the defect's structures in DD-RSH-CAM, on the same lattice but without dispersion forces. The perfect cell's atoms moved by up to 0.02 Å, which gained 0.01 eV, and the defect's structures were given the same moves beforehand. The valence-band top and the gap of 1.41 eV are DD-RSH-CAM's by our DFT code for the crystal's own cell, whose atoms were relaxed likewise, but on a k-mesh and with its symmetry kept. That hardly changed the gap. DD-RSH-CAM's share of exact exchange falls from 100% at short range to 8% at long range, which is the inverse of the crystal's electronic permittivity, and is half way between at 0.4 Å.", "A carrier is widely spread in the hybrid. Such an electron's level is less sure, and for interstitial 3d metals in Si has come out too shallow. The levels beside a charge of −1 aren't settled.", "At each structure's end our DFT code searched for a lower electronic state, with the net spin free. The atoms were held in that search, so it can miss a state that is lower only once they have moved. At a charge of −1 the state that counts is that search's, with six unpaired electrons, and lies 0.15 eV below the state with four unpaired electrons from which the search began, which is part of its gain on relaxing.", "With r²SCAN+rVV10, VASP also relaxed the states that are stable or nearly so in a larger supercell, of 144 atoms whose images lie 15.6 Å apart, and corrected them likewise. That changed their energies by −0.09 eV at +1, −0.09 eV at 0 and −0.08 eV at −1. In that cell they and the perfect crystal were last relaxed with four k-points in place of one, which by itself changed their energies by up to 0.03 eV, except that a state with a trapped or a widely spread carrier kept one, and takes that change from a state without it. DD-RSH-CAM wasn't run in that cell, and its energies at those charges are given the same changes. Any other charge takes the change of the nearest one that was repeated.", "As the Fermi level rises through the gap, the defect's charge seems to go from 0 to −1. (0/−1) isn't settled, and came out 1.33 eV above the valence-band top and 0.09 eV below the conduction-band bottom. No positive state was found to be stable in the gap.", "Counting from the valence-band top, the study from r²SCAN+rVV10's energies, in HSE06's gap of 1.5 eV, has no level in the gap.", "At a charge of 0, with five unpaired electrons and 95% of the atoms' spin on one Mn, it has 1 S at 2.48 Å and 3 Se at 2.62 to 2.89 Å, where Ge had 1 S at 2.44 Å and 2 Se at 2.57 Å, and lies 0.5 Å off the site. At a charge of −1, with six unpaired electrons and 82% of the atoms' spin on one Mn, it has 1 S at 2.54 Å, 3 Se at 2.67 to 3.05 Å and 1 Ge at 3.04 Å, where Ge had 1 S at 2.44 Å and 2 Se at 2.57 Å, and lies 0.3 Å off the site.", "In DD-RSH-CAM some of the charge is in a band at a charge of +3 and +1, so those are left out.", "The defect's own relaxation in DD-RSH-CAM gained 0.04 eV at 0 and 0.23 eV at −1. At a charge of −1 a carrier has a wide orbital, which in so small a cell gains up to 0.13 eV too much by exchange with itself, so it may be bound that much less.", "Where Mn has a partly filled d or f shell, its levels are less sure, since its starting structures and spins come from semilocal functionals, and a hybrid too can misplace such a shell.", "These further numbers aren't settled. A state at a charge of +1 isn't counted, since some of the charge is in a band. If it is counted, then by DD-RSH-CAM's own states, at +3, +1, 0 and −1, (+1/0) lies 0.00 eV above the valence-band top. The energy of so spread a hole depends on the cell. At its one k-point, the perfect crystal's highest filled level lies 0.15 eV below the valence-band top, and the hole gains up to 0.13 eV by exchange with itself."]}, "run_times": ["HSE06 single point, with a search for lower states, in our DFT code (64 atoms): 697 s on 8 vCPUs (Intel Xeon).", "HSE06 relaxation, with a search for lower states, in our DFT code, 6 runs (64 atoms): 206 to 7,670 s each on 8 vCPUs (AMD EPYC, Intel Xeon).", "HSE06 band edges of the host in our DFT code, 2 runs (16 atoms): 40 to 44 s each on 16 vCPUs (Intel Xeon).", "HSE06 relaxation of the host's own cell in our DFT code (16 atoms): 236 s on 8 vCPUs (Intel Xeon).", "DD-RSH-CAM single point, with a search for lower states, in our DFT code (64 atoms): 449 s on 8 vCPUs (AMD EPYC).", "DD-RSH-CAM relaxation, with a search for lower states, in our DFT code, 6 runs (64 atoms): 338 to 5,760 s each on 8 vCPUs (Intel Xeon).", "DD-RSH-CAM band edges of the host in our DFT code, 2 runs (16 atoms): 51 to 60 s each on 16 vCPUs (Intel Xeon).", "DD-RSH-CAM relaxation of the host's own cell in our DFT code (16 atoms): 495 s on 8 vCPUs (Intel Xeon).", "HSE06 single point of a reference in our DFT code, 2 runs (2 to 29 atoms): 18 to 716 s each on 8 vCPUs (AMD EPYC).", "r²SCAN+rVV10 single point, with a search for lower states, in our DFT code, 2 runs (64 atoms): 57 to 114 s each on 8 vCPUs (AMD EPYC).", "r²SCAN+rVV10 single point of a reference in our DFT code, 2 runs (2 to 29 atoms): 4 to 79 s each on 8 vCPUs (AMD EPYC)."]}